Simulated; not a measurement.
{"material": "NiGa on InGaP₂(110)", "family": "semiconductors under one contact", "design": {"semiconductor": "InGaP2", "face": "(110)", "contact": "NiGa"}, "name": "NiGa on InGaP₂(110)", "semiconductor": "InGaP2", "semiconductor_face": "(110)", "contact": "NiGa", "contact_structure": "CsCl type", "contact_space_group": "Pm-3m", "spin": "none, so any magnetic order is left out", "terminating_element": null, "segregated_element": null, "method": "Periodic cells of alternating semiconductor and contact, each with two interfaces and its own orientation of the contact, which takes the strain. The learned potential PET-MAD chose each cell's endings and arrangement. Our DFT code then relaxed all but the semiconductor's middle in r²SCAN (PAW, 480 eV). A barrier joins r²SCAN's Fermi level to the bulk's HSE06 band edges through the electrostatic potential in that middle, with spin–orbit coupling in the valence edge. It and the interface energy are means of the cell's two interfaces. The interface energy is against the bulk semiconductor and the strained contact, whose strain energy is the learned potential's, at the chemical potentials given, which are in the middle of any range that is left free, and against the pure element for any added atoms. That with no reservoir has each cell at the potentials that favour it least, of those that the two crystals allow with the difference between the two mixed elements held as given. A relaxation has settled once its forces are under 0.12 eV/Å and the next step promises under 0.03 eV, or once they are under 0.35 eV/Å and two steps have gained under 0.03 eV.", "check_against_measurements": {"summary": "The calculated electron barriers were compared with 84 published values, for cleanly laid metals and a few silicides on 16 semiconductors, and their difference between two semiconductors under one contact was 0.42 eV off (root mean square), or 0.38 eV without two partly finished cases. Diamond, SiC, GaN and ZnO were then set aside, as their barriers had been 0.6 to 1.2 eV off in separate checks of changing the contact, and on the other eleven it was 0.30 eV off, against 0.58 eV for predicting none, with barriers that were 0.16 eV too low on average, and nearly 0.4 eV on ZnS, ZnTe and CdTe. The difference between two contacts on one III–V crystal was worse than predicting none, and so was that between two nitrides or other such compounds on Si or Ge. On Ge, counting a later comparison, six of the seven contacts that were calculated under 0.35 eV measure 0.49 to 0.60. The ordered alloys, InAs, GaSb, AlSb, AlP, BP, BAs, BeTe, CdSe, the polar faces of CdS, compound contacts on any of these but Si and Ge, hole barriers, interface energies and the effect of changing the face are unchecked.", "properties": {"electron barrier": {"bar": "missed, with an error in a change of 0.42 eV, against a bar of 0.40 and 1.50 for predicting no change, once two partly finished cases are counted", "least_change_taken_as_resolved": "0.45 eV"}}, "failed": {"a barrier's change between two contacts on one III–V crystal": "an error in a change of 0.22 eV, against a bar of 0.40 and 0.17 for predicting no change", "a barrier's change between two nitrides or other such compounds on Si or Ge": "an error in a change of 0.36 eV, against a bar of 0.40 and 0.26 for predicting no change"}}, "notes": ["every interface is clean and at 0 K; the search lets the outer 3 to 4 Å of each crystal mix, which for a reactive metal can take up most or all of the contact, as that may be only 11 Å thick", "the search is short and can miss the lowest arrangement, and the barriers have no image lowering or band bending", "the k-mesh is shifted to leave out the zone's centre, so states at a band's very edge aren't sampled; a negative barrier means that the Fermi level lies in the band, and its size is rough", "VASP supplied the band edges' small steps from the k-mesh to the true extrema, and the spin–orbit shift", "the two mixed elements' chemical potentials differ as the energies of formation of InP and GaP do, or as nearly as the contact allows", "InGaP₂ is an ordered crystal, which stands for the alloy with equal parts"], "electron_barrier_eV": 0.82, "hole_barrier_eV": 0.92, "hse06_band_gap_eV": 1.73, "interface_energy_J_per_m2": 0.83, "interface_energy_with_no_reservoir_J_per_m2": 0.93, "values_are": "means over the cells", "cells_without_a_result": 0, "barrier_standard_error_eV": 0.08, "barrier_standard_error_is": "from the 0.14 eV by which such a contact's cells usually scatter", "chemical_potentials_against_the_elements_eV": {"In": -0.21, "Ga": -0.51, "P": -0.49, "Ni": -0.21}, "cells": [{"contact_face": "(100)", "contact_strains_percent": [4.3, -0.7], "area_angstrom2": 68.6, "formula": "Ga50In21Ni40P39", "electron_barrier_eV": 0.69, "hole_barrier_eV": 1.05, "interface_energy_J_per_m2": 0.69, "k_mesh": [6, 2, 1], "largest_force_eV_per_angstrom": 0.039, "relaxation_settled": true, "thickest_mixed_layer_angstrom": 0.0, "contact_atoms": 72, "contact_atoms_over_3.6_angstrom_from_the_semiconductors": 46, "structure_from_the_learned_potential": {"lattice_angstrom": [[0.0, 5.714, 0.0], [-12.006, 0.0, 0.0], [-5.011, -0.004, 38.718]], "species": ["Ni", "Ni", "Ni", "Ni", "Ni", "Ni", "Ni", "Ni", "Ga", "Ga", "Ga", "Ga", "Ga", "Ga", "Ga", "Ga", "Ni", "Ni", "Ni", "Ni", "Ni", "Ni", "Ni", "Ni", "P", "In", "In", "In", "P", "P", "Ga", "P", "P", "Ga", "Ga", "P", "In", "In", "P", "In", "P", "P", "Ga", "P", "Ga", "P", "Ga", "P", "P", "In", "P", "In", "P", "In", "Ga", "P", "Ga", "P", "Ga", "P", "P", "In", "P", "In", "P", "In", "Ga", "P", "Ga", "P", "Ga", "P", "P", "In", "P", "In", "P", "In", "Ga", "P", "Ga", "P", "Ga", "P", "P", "P", "In", "P", "In", "In", "P", "Ga", "Ga", "P", "P", "Ga", "P", "P", "In", "In", "In", "P", "Ni", "Ni", "Ni", "Ni", "Ni", "Ni", "Ni", "Ni", "Ga", "Ga", "Ga", "Ga", "Ga", "Ga", "Ga", "Ga", "Ni", "Ni", "Ni", "Ni", "Ni", "Ni", "Ni", "Ni", "Ga", "Ga", "Ga", "Ga", "Ga", "Ga", "Ga", "Ga", "Ni", "Ni", "Ni", "Ni", "Ni", "Ni", "Ni", "Ni", "Ga", "Ga", "Ga", "Ga", "Ga", "Ga", "Ga", "Ga"], "cartesian_positions_angstrom": [[-1.499, 0.73, -16.714], [-10.465, 0.728, -16.663], [-1.535, 3.548, -16.705], [-10.432, 3.549, -16.651], [-4.56, 0.699, -16.494], [-7.478, 0.699, -16.435], [-7.509, 3.564, -16.412], [-4.528, 3.564, -16.474], [0.004, 4.979, -15.461], [0.002, 2.157, -15.239], [-2.908, 2.116, -15.17], [-9.097, 2.114, -15.108], [-9.069, 5.013, -15.093], [-2.943, 5.01, -15.163], [-5.995, 2.149, -15.013], [-5.997, 4.947, -14.978], [-10.711, 0.619, -13.929], [-1.322, 0.614, -13.968], [-10.688, 3.68, -13.889], [-1.343, 3.681, -13.924], [-4.387, 0.671, -13.753], [-7.592, 0.671, -13.724], [-4.245, 3.58, -13.692], [-7.743, 3.58, -13.66], [-0.021, 5.014, -12.607], [-2.561, 2.191, -12.265], [-9.437, 2.206, -12.238], [-5.986, 2.231, -12.198], [-7.14, 4.975, -12.058], [-4.841, 4.975, -12.074], [-0.005, 5.635, -10.24], [-9.941, 1.2, -10.015], [-2.053, 1.217, -10.022], [-4.109, 5.716, -9.895], [-7.875, 5.717, -9.886], [-5.991, 1.441, -9.819], [-10.026, 2.824, -8.044], [-1.972, 2.826, -8.041], [0.004, 4.411, -8.116], [-5.996, 2.971, -7.872], [-8.034, 4.394, -7.958], [-3.96, 4.397, -7.962], [-8.004, 0.0, -6.003], [-10.005, 1.308, -6.003], [-4.002, 0.0, -6.003], [-6.003, 1.308, -6.003], [0.0, 0.0, -6.003], [-2.001, 1.308, -6.003], [-8.004, 4.406, -4.002], [-10.005, 2.857, -4.002], [-4.002, 4.406, -4.002], [-6.003, 2.857, -4.002], [0.0, 4.406, -4.002], [-2.001, 2.857, -4.002], [-8.004, 0.0, -2.001], [-10.005, 1.308, -2.001], [-4.002, 0.0, -2.001], [-6.003, 1.308, -2.001], [0.0, 0.0, -2.001], [-2.001, 1.308, -2.001], [-8.004, 4.406, 0.0], [-10.005, 2.857, 0.0], [-4.002, 4.406, 0.0], [-6.003, 2.857, 0.0], [0.0, 4.406, 0.0], [-2.001, 2.857, 0.0], [-8.004, 0.0, 2.001], [-10.005, 1.308, 2.001], [-4.002, 0.0, 2.001], [-6.003, 1.308, 2.001], [0.0, 0.0, 2.001], [-2.001, 1.308, 2.001], [-8.004, 4.406, 4.002], [-10.005, 2.857, 4.002], [-4.002, 4.406, 4.002], [-6.003, 2.857, 4.002], [0.0, 4.406, 4.002], [-2.001, 2.857, 4.002], [-8.004, 0.0, 6.003], [-10.005, 1.308, 6.003], [-4.002, 0.0, 6.003], [-6.003, 1.308, 6.003], [0.0, 0.0, 6.003], [-2.001, 1.308, 6.003], [-11.974, 4.392, 7.957], [-4.044, 4.397, 7.961], [-2.009, 2.971, 7.872], [-8.007, 4.412, 8.117], [-9.983, 2.825, 8.042], [-6.031, 2.826, 8.041], [-2.012, 1.436, 9.816], [-0.13, 5.709, 9.888], [-3.894, 5.71, 9.897], [-10.07, 1.195, 10.009], [-5.949, 1.208, 10.017], [-8.004, 5.633, 10.241], [-0.864, 4.967, 12.06], [-3.165, 4.969, 12.075], [-2.017, 2.229, 12.196], [-5.45, 2.184, 12.259], [-10.566, 2.195, 12.237], [-7.983, 5.006, 12.605], [-0.252, 3.568, 13.656], [-3.767, 3.572, 13.686], [-3.612, 0.665, 13.752], [-0.413, 0.669, 13.724], [-6.66, 3.676, 13.922], [-9.318, 3.671, 13.887], [-6.68, 0.606, 13.967], [-9.292, 0.612, 13.931], [-2.003, 4.938, 14.973], [-2.006, 2.145, 15.008], [-5.057, 5.004, 15.162], [-10.938, 5.008, 15.089], [-5.091, 2.109, 15.166], [-10.908, 2.107, 15.107], [-8.001, 2.151, 15.239], [-8.004, 4.971, 15.462], [-3.474, 3.558, 16.473], [-0.494, 3.558, 16.409], [-0.525, 0.694, 16.433], [-3.443, 0.694, 16.493], [-9.579, 3.544, 16.65], [-6.466, 3.54, 16.705], [-9.544, 0.722, 16.662], [-6.502, 0.726, 16.713], [-11.086, 4.991, 17.934], [-8.06, 4.984, 18.072], [-4.92, 4.992, 17.956], [-1.949, 4.976, 17.874], [-11.096, 2.126, 17.944], [-8.062, 2.141, 18.034], [-4.908, 2.127, 17.97], [-1.947, 2.136, 17.878], [-9.64, 3.56, 19.389], [-6.506, 3.555, 19.359], [-3.373, 3.559, 19.328], [-0.503, 3.563, 19.359], [-9.639, 0.702, 19.395], [-6.507, 0.712, 19.359], [-3.373, 0.702, 19.321], [-0.503, 0.696, 19.358], [-11.061, 4.978, 20.842], [-8.089, 4.993, 20.759], [-4.948, 4.985, 20.645], [-1.925, 4.991, 20.783], [-11.062, 2.137, 20.838], [-8.101, 2.128, 20.746], [-4.948, 2.142, 20.682], [-1.915, 2.127, 20.773]]}, "structure_relaxed_in_r2scan": {"lattice_angstrom": [[0.0, 5.714, 0.0], [-12.006, 0.0, 0.0], [-5.011, -0.007, 38.709]], "species": ["Ni", "Ni", "Ni", "Ni", "Ni", "Ni", "Ni", "Ni", "Ga", "Ga", "Ga", "Ga", "Ga", "Ga", "Ga", "Ga", "Ni", "Ni", "Ni", "Ni", "Ni", "Ni", "Ni", "Ni", "P", "In", "In", "In", "P", "P", "Ga", "P", "P", "Ga", "Ga", "P", "In", "In", "P", "In", "P", "P", "Ga", "P", "Ga", "P", "Ga", "P", "P", "In", "P", "In", "P", "In", "Ga", "P", "Ga", "P", "Ga", "P", "P", "In", "P", "In", "P", "In", "Ga", "P", "Ga", "P", "Ga", "P", "P", "In", "P", "In", "P", "In", "Ga", "P", "Ga", "P", "Ga", "P", "P", "P", "In", "P", "In", "In", "P", "Ga", "Ga", "P", "P", "Ga", "P", "P", "In", "In", "In", "P", "Ni", "Ni", "Ni", "Ni", "Ni", "Ni", "Ni", "Ni", "Ga", "Ga", "Ga", "Ga", "Ga", "Ga", "Ga", "Ga", "Ni", "Ni", "Ni", "Ni", "Ni", "Ni", "Ni", "Ni", "Ga", "Ga", "Ga", "Ga", "Ga", "Ga", "Ga", "Ga", "Ni", "Ni", "Ni", "Ni", "Ni", "Ni", "Ni", "Ni", "Ga", "Ga", "Ga", "Ga", "Ga", "Ga", "Ga", "Ga"], "cartesian_positions_angstrom": [[-1.491, 0.728, -16.714], [-10.475, 0.728, -16.64], [-1.566, 3.55, -16.699], [-10.401, 3.549, -16.623], [-4.584, 0.709, -16.474], [-7.457, 0.708, -16.399], [-7.523, 3.552, -16.386], [-4.519, 3.548, -16.456], [-0.002, 4.967, -15.489], [-0.01, 2.167, -15.261], [-2.92, 2.116, -15.191], [-9.087, 2.112, -15.123], [-9.067, 5.013, -15.115], [-2.955, 5.003, -15.189], [-5.996, 2.153, -15.007], [-5.998, 4.947, -15.0], [-10.732, 0.612, -13.932], [-1.326, 0.603, -13.969], [-10.695, 3.695, -13.878], [-1.349, 3.697, -13.908], [-4.363, 0.663, -13.769], [-7.621, 0.664, -13.73], [-4.254, 3.581, -13.69], [-7.743, 3.588, -13.66], [-0.022, 5.005, -12.618], [-2.579, 2.176, -12.284], [-9.435, 2.187, -12.258], [-5.99, 2.213, -12.211], [-7.123, 4.977, -12.066], [-4.854, 4.978, -12.086], [-0.004, 5.647, -10.241], [-9.938, 1.206, -10.018], [-2.061, 1.224, -10.031], [-4.112, 5.711, -9.897], [-7.874, 5.71, -9.886], [-5.993, 1.432, -9.816], [-10.032, 2.827, -8.049], [-1.97, 2.828, -8.049], [0.002, 4.421, -8.11], [-5.996, 2.968, -7.879], [-8.036, 4.386, -7.948], [-3.96, 4.392, -7.952], [-8.004, 0.0, -6.003], [-10.005, 1.308, -6.003], [-4.002, 0.0, -6.003], [-6.003, 1.308, -6.003], [0.0, 0.0, -6.003], [-2.001, 1.308, -6.003], [-8.004, 4.406, -4.002], [-10.005, 2.857, -4.002], [-4.002, 4.406, -4.002], [-6.003, 2.857, -4.002], [0.0, 4.406, -4.002], [-2.001, 2.857, -4.002], [-8.004, 0.0, -2.001], [-10.005, 1.308, -2.001], [-4.002, 0.0, -2.001], [-6.003, 1.308, -2.001], [0.0, 0.0, -2.001], [-2.001, 1.308, -2.001], [-8.004, 4.406, 0.0], [-10.005, 2.857, 0.0], [-4.002, 4.406, 0.0], [-6.003, 2.857, 0.0], [0.0, 4.406, 0.0], [-2.001, 2.857, 0.0], [-8.004, 0.0, 2.001], [-10.005, 1.308, 2.001], [-4.002, 0.0, 2.001], [-6.003, 1.308, 2.001], [0.0, 0.0, 2.001], [-2.001, 1.308, 2.001], [-8.004, 4.406, 4.002], [-10.005, 2.857, 4.002], [-4.002, 4.406, 4.002], [-6.003, 2.857, 4.002], [0.0, 4.406, 4.002], [-2.001, 2.857, 4.002], [-8.004, 0.0, 6.003], [-10.005, 1.308, 6.003], [-4.002, 0.0, 6.003], [-6.003, 1.308, 6.003], [0.0, 0.0, 6.003], [-2.001, 1.308, 6.003], [-11.974, 4.385, 7.947], [-4.044, 4.391, 7.952], [-2.008, 2.967, 7.88], [-8.006, 4.42, 8.11], [-9.978, 2.825, 8.05], [-6.035, 2.826, 8.05], [-2.012, 1.429, 9.816], [-0.131, 5.706, 9.887], [-3.892, 5.707, 9.899], [-10.074, 1.202, 10.018], [-5.944, 1.219, 10.03], [-8.001, 5.643, 10.242], [-0.881, 4.971, 12.066], [-3.151, 4.972, 12.088], [-2.014, 2.207, 12.212], [-5.427, 2.17, 12.285], [-10.575, 2.18, 12.259], [-7.982, 4.998, 12.619], [-0.261, 3.581, 13.662], [-3.751, 3.574, 13.69], [-3.641, 0.657, 13.77], [-0.384, 0.658, 13.731], [-6.656, 3.69, 13.909], [-9.314, 3.688, 13.88], [-6.678, 0.596, 13.971], [-9.277, 0.605, 13.934], [-2.006, 4.94, 15.001], [-2.009, 2.147, 15.008], [-5.049, 4.996, 15.191], [-10.943, 5.007, 15.116], [-5.084, 2.109, 15.192], [-10.922, 2.104, 15.124], [-7.994, 2.161, 15.263], [-8.001, 4.96, 15.491], [-3.485, 3.542, 16.458], [-0.48, 3.544, 16.387], [-0.548, 0.702, 16.399], [-3.419, 0.702, 16.476], [-9.61, 3.543, 16.625], [-6.436, 3.542, 16.701], [-9.534, 0.721, 16.642], [-6.512, 0.721, 16.716], [-11.103, 4.996, 17.931], [-8.071, 4.976, 18.074], [-4.9, 4.994, 17.958], [-1.947, 4.971, 17.876], [-11.104, 2.117, 17.943], [-8.067, 2.15, 18.029], [-4.902, 2.119, 17.976], [-1.946, 2.14, 17.885], [-9.649, 3.558, 19.375], [-6.507, 3.558, 19.356], [-3.365, 3.558, 19.337], [-0.504, 3.561, 19.356], [-9.644, 0.701, 19.381], [-6.507, 0.708, 19.356], [-3.371, 0.7, 19.33], [-0.504, 0.694, 19.356], [-11.068, 4.972, 20.836], [-8.114, 4.994, 20.754], [-4.943, 4.977, 20.637], [-1.913, 4.996, 20.78], [-11.069, 2.14, 20.826], [-8.113, 2.12, 20.736], [-4.948, 2.149, 20.682], [-1.911, 2.118, 20.768]]}}, {"contact_face": "(110)", "contact_strains_percent": [-0.7, -1.7], "area_angstrom2": 68.6, "formula": "Ga60In21Ni44P37", "electron_barrier_eV": 0.91, "hole_barrier_eV": 0.83, "interface_energy_J_per_m2": 0.9, "rough_electron_barriers_at_the_semiconductors_upper_and_lower_faces_from_the_field_in_its_middle_eV": [0.82, 0.99], "k_mesh": [4, 4, 1], "largest_force_eV_per_angstrom": 0.09, "relaxation_settled": true, "thickest_mixed_layer_angstrom": 0.1, "contact_atoms": 86, "contact_atoms_over_3.6_angstrom_from_the_semiconductors": 60, "structure_from_the_learned_potential": {"lattice_angstrom": [[4.002, 5.714, 0.0], [-8.004, 5.714, 0.0], [-3.005, 2.185, 40.767]], "species": ["Ga", "Ga", "Ga", "Ga", "Ga", "Ga", "Ni", "Ni", "Ni", "Ni", "Ni", "Ni", "Ni", "Ni", "Ga", "Ga", "Ga", "Ni", "Ga", "Ni", "Ga", "Ga", "Ni", "Ni", "P", "Ni", "In", "In", "In", "P", "P", "Ga", "P", "P", "Ga", "Ga", "In", "In", "In", "P", "P", "P", "Ga", "P", "Ga", "P", "Ga", "P", "P", "In", "P", "In", "P", "In", "Ga", "P", "Ga", "P", "Ga", "P", "P", "In", "P", "In", "P", "In", "Ga", "P", "Ga", "P", "Ga", "P", "P", "In", "P", "In", "P", "In", "Ga", "P", "Ga", "P", "Ga", "P", "P", "P", "P", "In", "In", "In", "Ga", "Ga", "P", "P", "Ga", "P", "P", "In", "In", "In", "P", "Ni", "Ni", "Ga", "Ga", "Ga", "Ni", "Ga", "Ni", "Ga", "Ni", "Ga", "Ni", "Ni", "Ni", "Ni", "Ni", "Ni", "Ni", "Ni", "Ga", "Ga", "Ga", "Ga", "Ga", "Ga", "Ni", "Ga", "Ni", "Ga", "Ni", "Ga", "Ni", "Ga", "Ni", "Ga", "Ni", "Ga", "Ni", "Ga", "Ni", "Ga", "Ni", "Ga", "Ni", "Ga", "Ni", "Ga", "Ni", "Ga", "Ni", "Ga", "Ni", "Ga", "Ni", "Ga", "Ni", "Ga", "Ni", "Ga", "Ni", "Ga"], "cartesian_positions_angstrom": [[-4.545, 7.303, -16.393], [-1.838, 8.279, -16.324], [-7.297, 6.351, -16.248], [2.096, 5.412, -16.174], [-0.541, 4.468, -16.166], [-3.256, 3.531, -16.171], [1.417, 3.03, -16.315], [-5.25, 4.966, -16.344], [-1.326, 2.086, -16.374], [-3.873, 9.682, -16.34], [-2.499, 5.866, -16.219], [0.149, 6.855, -16.112], [-3.236, 7.804, -14.471], [-5.879, 6.97, -14.378], [-0.011, 2.504, -14.369], [-5.193, 9.331, -14.294], [-2.488, 10.251, -14.234], [-1.951, 4.019, -14.095], [-3.948, 5.504, -14.158], [-0.555, 8.673, -14.074], [-1.219, 6.326, -14.059], [1.466, 7.04, -13.962], [3.82, 5.994, -13.448], [1.815, 4.905, -12.531], [-0.348, 4.524, -12.309], [-1.244, 2.445, -12.219], [-2.396, 8.288, -12.1], [-6.44, 7.987, -12.044], [-3.443, 3.791, -11.836], [-4.138, 10.221, -11.82], [2.058, 7.158, -10.311], [0.029, 5.756, -10.155], [-2.023, 6.999, -9.986], [-5.939, 6.883, -9.886], [-3.943, 5.555, -9.901], [-4.042, 11.457, -9.835], [-1.966, 2.792, -8.107], [-6.026, 8.585, -8.0], [-2.007, 8.578, -7.995], [-0.003, 4.444, -8.104], [-4.023, 10.099, -7.933], [-3.968, 4.345, -7.906], [-4.002, 5.714, -6.003], [-2.001, 7.021, -6.003], [4.002, 5.714, -6.003], [-6.003, 7.021, -6.003], [0.0, 5.714, -6.003], [2.001, 7.021, -6.003], [-4.002, 4.406, -4.002], [-2.001, 8.57, -4.002], [-4.002, 10.119, -4.002], [2.001, 2.857, -4.002], [0.0, 4.406, -4.002], [-2.001, 2.857, -4.002], [-4.002, 5.714, -2.001], [-2.001, 7.021, -2.001], [4.002, 5.714, -2.001], [-6.003, 7.021, -2.001], [0.0, 5.714, -2.001], [2.001, 7.021, -2.001], [-4.002, 4.406, 0.0], [-2.001, 8.57, 0.0], [-4.002, 10.119, 0.0], [2.001, 2.857, 0.0], [0.0, 4.406, 0.0], [-2.001, 2.857, 0.0], [-4.002, 5.714, 2.001], [-2.001, 7.021, 2.001], [4.002, 5.714, 2.001], [-6.003, 7.021, 2.001], [0.0, 5.714, 2.001], [2.001, 7.021, 2.001], [-4.002, 4.406, 4.002], [-2.001, 8.57, 4.002], [-4.002, 10.119, 4.002], [2.001, 2.857, 4.002], [0.0, 4.406, 4.002], [-2.001, 2.857, 4.002], [-4.002, 5.714, 6.003], [-2.001, 7.021, 6.003], [4.002, 5.714, 6.003], [-6.003, 7.021, 6.003], [0.0, 5.714, 6.003], [2.001, 7.021, 6.003], [0.025, 4.348, 7.908], [-4.018, 4.405, 7.964], [-4.028, 10.136, 8.071], [-2.022, 8.606, 7.978], [-2.014, 2.869, 7.99], [-5.994, 8.486, 8.115], [0.033, 5.602, 9.873], [-4.005, 5.758, 9.889], [-1.938, 6.936, 9.878], [1.973, 6.999, 9.974], [-3.994, 11.44, 10.097], [-5.972, 7.082, 10.319], [-4.116, 4.558, 11.926], [0.376, 3.963, 11.893], [-2.397, 8.086, 12.021], [-2.419, 2.611, 12.07], [-4.306, 10.11, 12.135], [-5.438, 8.218, 12.139], [-6.198, 5.273, 12.262], [-6.862, 7.346, 13.871], [-2.883, 4.908, 14.028], [-0.209, 5.725, 14.129], [-0.892, 3.277, 14.13], [2.323, 6.602, 14.199], [1.797, 4.127, 14.111], [-1.586, 9.666, 14.213], [-3.794, 10.872, 14.18], [-4.279, 8.246, 14.259], [-2.101, 7.215, 14.389], [0.402, 8.1, 14.428], [-0.156, 1.396, 16.091], [-1.582, 5.231, 16.209], [-4.184, 4.256, 16.183], [-2.951, 9.025, 16.249], [-5.621, 8.066, 16.311], [1.068, 6.169, 16.349], [0.422, 3.788, 16.17], [-6.213, 5.686, 16.157], [-3.604, 6.622, 16.244], [3.056, 4.726, 16.238], [-2.166, 2.827, 16.281], [-0.904, 7.607, 16.404], [0.464, 8.082, 18.374], [-2.912, 4.746, 18.288], [-3.544, 10.915, 18.267], [1.077, 1.878, 18.297], [-2.286, 7.123, 18.391], [-1.57, 9.493, 18.29], [-0.902, 3.329, 18.326], [-0.272, 5.699, 18.322], [1.733, 4.278, 18.268], [2.479, 6.652, 18.275], [-4.924, 6.159, 18.286], [-4.262, 8.551, 18.323], [1.113, 6.177, 20.33], [-2.244, 2.836, 20.394], [-2.915, 9.014, 20.384], [-6.232, 5.698, 20.364], [-1.599, 5.213, 20.362], [-0.911, 7.587, 20.414], [-0.22, 1.423, 20.354], [0.431, 3.804, 20.349], [-5.574, 8.096, 20.404], [3.12, 4.756, 20.326], [-4.256, 4.248, 20.338], [-3.607, 6.634, 20.411], [1.797, 4.298, 22.348], [2.438, 6.666, 22.389], [-2.253, 7.083, 22.482], [-1.609, 9.48, 22.425], [-0.916, 3.334, 22.397], [-0.237, 5.695, 22.398], [-3.553, 10.954, 22.419], [1.118, 1.908, 22.439], [-4.926, 6.179, 22.488], [-4.216, 8.554, 22.483], [0.407, 8.059, 22.49], [-2.938, 4.73, 22.415]]}, "structure_relaxed_in_r2scan": {"lattice_angstrom": [[4.002, 5.714, 0.0], [-8.004, 5.714, 0.0], [-2.999, 2.143, 40.787]], "species": ["Ga", "Ga", "Ga", "Ga", "Ga", "Ga", "Ni", "Ni", "Ni", "Ni", "Ni", "Ni", "Ni", "Ni", "Ga", "Ga", "Ga", "Ni", "Ga", "Ni", "Ga", "Ga", "Ni", "Ni", "P", "Ni", "In", "In", "In", "P", "P", "Ga", "P", "P", "Ga", "Ga", "In", "In", "In", "P", "P", "P", "Ga", "P", "Ga", "P", "Ga", "P", "P", "In", "P", "In", "P", "In", "Ga", "P", "Ga", "P", "Ga", "P", "P", "In", "P", "In", "P", "In", "Ga", "P", "Ga", "P", "Ga", "P", "P", "In", "P", "In", "P", "In", "Ga", "P", "Ga", "P", "Ga", "P", "P", "P", "P", "In", "In", "In", "Ga", "Ga", "P", "P", "Ga", "P", "P", "In", "In", "In", "P", "Ni", "Ni", "Ga", "Ga", "Ga", "Ni", "Ga", "Ni", "Ga", "Ni", "Ga", "Ni", "Ni", "Ni", "Ni", "Ni", "Ni", "Ni", "Ni", "Ga", "Ga", "Ga", "Ga", "Ga", "Ga", "Ni", "Ga", "Ni", "Ga", "Ni", "Ga", "Ni", "Ga", "Ni", "Ga", "Ni", "Ga", "Ni", "Ga", "Ni", "Ga", "Ni", "Ga", "Ni", "Ga", "Ni", "Ga", "Ni", "Ga", "Ni", "Ga", "Ni", "Ga", "Ni", "Ga", "Ni", "Ga", "Ni", "Ga", "Ni", "Ga"], "cartesian_positions_angstrom": [[-4.531, 7.323, -16.408], [-1.831, 8.3, -16.337], [-7.301, 6.372, -16.25], [2.11, 5.445, -16.167], [-0.536, 4.497, -16.17], [-3.266, 3.545, -16.185], [1.42, 3.042, -16.346], [-5.257, 4.999, -16.35], [-1.296, 2.149, -16.39], [-3.868, 9.704, -16.351], [-2.505, 5.872, -16.202], [0.167, 6.877, -16.096], [-3.2, 7.79, -14.477], [-5.852, 6.954, -14.402], [-0.002, 2.509, -14.36], [-5.17, 9.309, -14.324], [-2.461, 10.234, -14.244], [-1.953, 4.012, -14.1], [-3.943, 5.487, -14.158], [-0.552, 8.63, -14.081], [-1.208, 6.305, -14.064], [1.469, 7.006, -13.946], [3.812, 5.955, -13.545], [1.801, 4.833, -12.586], [-0.359, 4.51, -12.308], [-1.256, 2.433, -12.224], [-2.432, 8.282, -12.092], [-6.438, 7.94, -12.06], [-3.452, 3.772, -11.846], [-4.157, 10.222, -11.84], [2.037, 7.172, -10.284], [0.023, 5.755, -10.153], [-2.032, 6.991, -9.984], [-5.957, 6.861, -9.882], [-3.952, 5.534, -9.912], [-4.068, 11.46, -9.848], [-1.974, 2.803, -8.094], [-6.036, 8.575, -8.008], [-2.01, 8.579, -7.997], [-0.004, 4.447, -8.088], [-4.031, 10.095, -7.935], [-3.978, 4.343, -7.891], [-4.002, 5.714, -6.003], [-2.001, 7.021, -6.003], [4.002, 5.714, -6.003], [-6.003, 7.021, -6.003], [0.0, 5.714, -6.003], [2.001, 7.021, -6.003], [-4.002, 4.406, -4.002], [-2.001, 8.57, -4.002], [-4.002, 10.119, -4.002], [2.001, 2.857, -4.002], [0.0, 4.406, -4.002], [-2.001, 2.857, -4.002], [-4.002, 5.714, -2.001], [-2.001, 7.021, -2.001], [4.002, 5.714, -2.001], [-6.003, 7.021, -2.001], [0.0, 5.714, -2.001], [2.001, 7.021, -2.001], [-4.002, 4.406, 0.0], [-2.001, 8.57, 0.0], [-4.002, 10.119, 0.0], [2.001, 2.857, 0.0], [0.0, 4.406, 0.0], [-2.001, 2.857, 0.0], [-4.002, 5.714, 2.001], [-2.001, 7.021, 2.001], [4.002, 5.714, 2.001], [-6.003, 7.021, 2.001], [0.0, 5.714, 2.001], [2.001, 7.021, 2.001], [-4.002, 4.406, 4.002], [-2.001, 8.57, 4.002], [-4.002, 10.119, 4.002], [2.001, 2.857, 4.002], [0.0, 4.406, 4.002], [-2.001, 2.857, 4.002], [-4.002, 5.714, 6.003], [-2.001, 7.021, 6.003], [4.002, 5.714, 6.003], [-6.003, 7.021, 6.003], [0.0, 5.714, 6.003], [2.001, 7.021, 6.003], [0.016, 4.348, 7.901], [-4.017, 4.399, 7.954], [-4.032, 10.138, 8.071], [-2.028, 8.604, 7.982], [-2.012, 2.861, 7.998], [-6.003, 8.492, 8.108], [0.034, 5.59, 9.886], [-3.99, 5.765, 9.873], [-1.937, 6.951, 9.891], [1.972, 6.994, 9.987], [-4.0, 11.443, 10.103], [-5.97, 7.074, 10.303], [-4.101, 4.567, 11.897], [0.342, 3.929, 11.894], [-2.429, 8.123, 12.023], [-2.467, 2.586, 12.086], [-4.367, 10.144, 12.185], [-5.458, 8.221, 12.124], [-6.201, 5.163, 12.246], [-6.862, 7.392, 13.905], [-2.896, 4.907, 14.006], [-0.187, 5.723, 14.097], [-0.897, 3.268, 14.131], [2.341, 6.615, 14.232], [1.87, 4.155, 14.037], [-1.571, 9.626, 14.23], [-3.749, 10.899, 14.207], [-4.278, 8.222, 14.248], [-2.105, 7.199, 14.4], [0.41, 8.076, 14.458], [-0.13, 1.411, 16.118], [-1.592, 5.215, 16.121], [-4.183, 4.265, 16.187], [-2.972, 9.046, 16.258], [-5.591, 8.1, 16.333], [1.036, 6.191, 16.341], [0.441, 3.804, 16.143], [-6.191, 5.709, 16.147], [-3.592, 6.629, 16.257], [3.043, 4.755, 16.224], [-2.162, 2.829, 16.294], [-0.92, 7.609, 16.42], [0.443, 8.097, 18.393], [-2.887, 4.752, 18.272], [-3.552, 10.924, 18.23], [1.089, 1.883, 18.311], [-2.284, 7.136, 18.429], [-1.584, 9.503, 18.293], [-0.888, 3.326, 18.322], [-0.27, 5.697, 18.309], [1.744, 4.291, 18.265], [2.467, 6.663, 18.272], [-4.912, 6.15, 18.27], [-4.26, 8.555, 18.348], [1.123, 6.167, 20.346], [-2.236, 2.829, 20.393], [-2.914, 9.008, 20.405], [-6.224, 5.691, 20.358], [-1.579, 5.198, 20.356], [-0.911, 7.583, 20.437], [-0.213, 1.418, 20.377], [0.44, 3.794, 20.345], [-5.572, 8.084, 20.432], [3.125, 4.752, 20.323], [-4.241, 4.238, 20.308], [-3.6, 6.627, 20.426], [1.794, 4.302, 22.348], [2.448, 6.666, 22.406], [-2.243, 7.1, 22.53], [-1.594, 9.491, 22.438], [-0.932, 3.358, 22.404], [-0.232, 5.704, 22.407], [-3.555, 10.935, 22.4], [1.114, 1.904, 22.455], [-4.931, 6.191, 22.499], [-4.221, 8.553, 22.511], [0.416, 8.066, 22.503], [-2.944, 4.746, 22.404]]}}, {"contact_face": "(110)", "contact_strains_percent": [-0.7, -1.7], "area_angstrom2": 45.7, "formula": "Ga38In14Ni29P25", "electron_barrier_eV": 0.86, "hole_barrier_eV": 0.88, "interface_energy_J_per_m2": 0.91, "rough_electron_barriers_at_the_semiconductors_upper_and_lower_faces_from_the_field_in_its_middle_eV": [0.71, 1.01], "k_mesh": [4, 4, 1], "largest_force_eV_per_angstrom": 0.04, "relaxation_settled": true, "thickest_mixed_layer_angstrom": 0.2, "contact_atoms": 55, "contact_atoms_over_3.6_angstrom_from_the_semiconductors": 33, "structure_from_the_learned_potential": {"lattice_angstrom": [[4.002, 5.714, 0.0], [-4.002, 5.714, 0.0], [-0.863, 0.018, 39.83]], "species": ["Ga", "Ga", "Ga", "Ga", "Ni", "Ni", "Ni", "Ni", "Ni", "Ni", "Ni", "Ga", "Ga", "In", "In", "P", "P", "P", "P", "Ga", "Ga", "In", "In", "P", "P", "Ga", "P", "Ga", "P", "P", "In", "P", "In", "Ga", "P", "Ga", "P", "P", "In", "P", "In", "Ga", "P", "Ga", "P", "P", "In", "P", "In", "Ga", "P", "Ga", "P", "P", "P", "In", "In", "Ga", "P", "Ga", "P", "In", "Ni", "In", "P", "Ni", "Ga", "Ga", "Ga", "Ga", "Ni", "Ni", "Ni", "Ni", "Ni", "Ni", "Ni", "Ni", "Ga", "Ga", "Ga", "Ga", "Ni", "Ga", "Ni", "Ga", "Ni", "Ga", "Ni", "Ga", "Ni", "Ga", "Ni", "Ga", "Ni", "Ga", "Ni", "Ga", "Ni", "Ga", "Ni", "Ga", "Ni", "Ga", "Ni", "Ga"], "cartesian_positions_angstrom": [[0.002, 4.585, -15.554], [0.003, 1.735, -15.498], [0.004, 10.308, -15.46], [0.004, 7.54, -15.332], [1.982, 6.014, -15.439], [-1.976, 6.015, -15.433], [-2.013, 8.921, -15.465], [2.02, 8.918, -15.463], [0.008, 5.984, -13.584], [0.008, 11.798, -13.55], [0.01, 3.094, -13.522], [-2.052, 4.564, -13.375], [2.062, 4.567, -13.376], [-1.898, 7.488, -12.626], [1.914, 7.49, -12.629], [0.004, 10.141, -11.949], [0.002, 4.584, -11.901], [-1.983, 7.008, -10.066], [1.998, 7.011, -10.068], [0.004, 11.423, -9.931], [0.007, 5.725, -9.809], [-1.98, 8.555, -8.047], [1.991, 8.556, -8.047], [0.005, 10.109, -7.97], [0.006, 4.354, -7.929], [4.002, 5.714, -6.003], [-2.001, 7.021, -6.003], [0.0, 5.714, -6.003], [2.001, 7.021, -6.003], [0.0, 10.119, -4.002], [2.001, 2.857, -4.002], [0.0, 4.406, -4.002], [-2.001, 2.857, -4.002], [4.002, 5.714, -2.001], [-2.001, 7.021, -2.001], [0.0, 5.714, -2.001], [2.001, 7.021, -2.001], [0.0, 10.119, 0.0], [2.001, 2.857, 0.0], [0.0, 4.406, 0.0], [-2.001, 2.857, 0.0], [4.002, 5.714, 2.001], [-2.001, 7.021, 2.001], [0.0, 5.714, 2.001], [2.001, 7.021, 2.001], [0.0, 10.119, 4.002], [2.001, 2.857, 4.002], [0.0, 4.406, 4.002], [-2.001, 2.857, 4.002], [4.002, 5.714, 6.003], [-2.001, 7.021, 6.003], [0.0, 5.714, 6.003], [2.001, 7.021, 6.003], [-0.002, 10.054, 7.902], [0.004, 4.422, 8.043], [2.023, 8.594, 7.963], [-2.038, 8.534, 8.086], [0.012, 11.357, 9.812], [2.011, 6.942, 9.853], [-0.05, 5.744, 10.045], [-2.008, 7.098, 10.25], [-0.632, 9.686, 11.834], [-2.975, 5.905, 12.037], [-1.018, 2.013, 11.979], [-0.936, 4.827, 12.213], [-0.975, 7.267, 12.242], [-2.79, 7.476, 13.958], [1.001, 7.469, 13.952], [1.206, 4.647, 14.017], [-2.939, 4.628, 14.151], [3.134, 6.125, 14.049], [-0.841, 3.277, 14.146], [-0.844, 5.887, 14.232], [-0.903, 8.913, 14.263], [1.13, 3.164, 16.102], [1.145, 6.07, 16.128], [1.115, 8.881, 16.128], [-2.876, 6.072, 16.175], [-0.876, 1.769, 16.114], [-0.87, 7.447, 16.198], [-0.879, 10.358, 16.185], [-0.867, 4.606, 16.231], [-0.876, 3.176, 18.201], [-2.875, 7.485, 18.209], [-0.883, 6.051, 18.27], [1.127, 4.616, 18.188], [-0.874, 8.905, 18.255], [1.124, 7.474, 18.2], [3.126, 6.051, 18.198], [-2.878, 4.612, 18.208], [1.139, 8.898, 20.275], [-0.87, 1.75, 20.245], [-2.868, 6.049, 20.268], [-0.87, 4.618, 20.264], [1.124, 3.191, 20.268], [-0.87, 7.49, 20.294], [1.127, 6.047, 20.252], [-0.869, 10.326, 20.275], [-0.864, 8.893, 22.372], [1.133, 7.469, 22.349], [3.139, 6.042, 22.29], [-2.866, 4.626, 22.316], [-0.865, 3.174, 22.264], [-2.862, 7.472, 22.351], [-0.866, 6.07, 22.308], [1.137, 4.627, 22.31]]}, "structure_relaxed_in_r2scan": {"lattice_angstrom": [[4.002, 5.714, 0.0], [-4.002, 5.714, 0.0], [-0.884, 0.022, 39.885]], "species": ["Ga", "Ga", "Ga", "Ga", "Ni", "Ni", "Ni", "Ni", "Ni", "Ni", "Ni", "Ga", "Ga", "In", "In", "P", "P", "P", "P", "Ga", "Ga", "In", "In", "P", "P", "Ga", "P", "Ga", "P", "P", "In", "P", "In", "Ga", "P", "Ga", "P", "P", "In", "P", "In", "Ga", "P", "Ga", "P", "P", "In", "P", "In", "Ga", "P", "Ga", "P", "P", "P", "In", "In", "Ga", "P", "Ga", "P", "In", "Ni", "In", "P", "Ni", "Ga", "Ga", "Ga", "Ga", "Ni", "Ni", "Ni", "Ni", "Ni", "Ni", "Ni", "Ni", "Ga", "Ga", "Ga", "Ga", "Ni", "Ga", "Ni", "Ga", "Ni", "Ga", "Ni", "Ga", "Ni", "Ga", "Ni", "Ga", "Ni", "Ga", "Ni", "Ga", "Ni", "Ga", "Ni", "Ga", "Ni", "Ga", "Ni", "Ga"], "cartesian_positions_angstrom": [[-0.001, 4.577, -15.568], [0.014, 1.729, -15.509], [0.009, 10.302, -15.483], [-0.01, 7.525, -15.34], [1.977, 6.021, -15.463], [-1.974, 6.015, -15.459], [-2.01, 8.921, -15.484], [2.017, 8.883, -15.445], [0.008, 5.936, -13.588], [-0.002, 11.776, -13.572], [0.014, 3.117, -13.538], [-2.054, 4.575, -13.386], [2.061, 4.565, -13.387], [-1.896, 7.491, -12.627], [1.907, 7.496, -12.639], [0.002, 10.135, -11.949], [-0.001, 4.56, -11.88], [-1.989, 7.011, -10.047], [1.995, 7.016, -10.055], [0.002, 11.428, -9.93], [0.003, 5.738, -9.797], [-1.984, 8.554, -8.041], [1.99, 8.555, -8.043], [0.002, 10.11, -7.967], [0.004, 4.355, -7.92], [4.002, 5.714, -6.003], [-2.001, 7.021, -6.003], [0.0, 5.714, -6.003], [2.001, 7.021, -6.003], [0.0, 10.119, -4.002], [2.001, 2.857, -4.002], [0.0, 4.406, -4.002], [-2.001, 2.857, -4.002], [4.002, 5.714, -2.001], [-2.001, 7.021, -2.001], [0.0, 5.714, -2.001], [2.001, 7.021, -2.001], [0.0, 10.119, 0.0], [2.001, 2.857, 0.0], [0.0, 4.406, 0.0], [-2.001, 2.857, 0.0], [4.002, 5.714, 2.001], [-2.001, 7.021, 2.001], [0.0, 5.714, 2.001], [2.001, 7.021, 2.001], [0.0, 10.119, 4.002], [2.001, 2.857, 4.002], [0.0, 4.406, 4.002], [-2.001, 2.857, 4.002], [4.002, 5.714, 6.003], [-2.001, 7.021, 6.003], [0.0, 5.714, 6.003], [2.001, 7.021, 6.003], [-0.0, 10.047, 7.883], [0.002, 4.424, 8.03], [2.025, 8.591, 7.958], [-2.04, 8.53, 8.085], [0.011, 11.348, 9.799], [2.006, 6.928, 9.846], [-0.068, 5.737, 10.046], [-2.008, 7.107, 10.249], [-0.654, 9.708, 11.836], [-2.985, 5.924, 12.013], [-1.024, 2.024, 11.97], [-0.938, 4.828, 12.215], [-0.976, 7.28, 12.244], [-2.778, 7.46, 13.981], [1.012, 7.472, 13.966], [1.226, 4.641, 13.992], [-2.927, 4.632, 14.132], [3.142, 6.141, 14.049], [-0.825, 3.26, 14.15], [-0.819, 5.872, 14.239], [-0.89, 8.914, 14.248], [1.136, 3.177, 16.089], [1.167, 6.065, 16.102], [1.132, 8.896, 16.118], [-2.864, 6.057, 16.165], [-0.862, 1.765, 16.119], [-0.858, 7.448, 16.198], [-0.869, 10.348, 16.177], [-0.852, 4.614, 16.253], [-0.871, 3.156, 18.214], [-2.877, 7.481, 18.201], [-0.884, 6.086, 18.319], [1.12, 4.62, 18.196], [-0.881, 8.905, 18.263], [1.128, 7.477, 18.209], [3.119, 6.04, 18.182], [-2.872, 4.609, 18.216], [1.144, 8.904, 20.298], [-0.869, 1.744, 20.272], [-2.852, 6.044, 20.288], [-0.868, 4.606, 20.281], [1.127, 3.19, 20.274], [-0.867, 7.504, 20.335], [1.117, 6.042, 20.283], [-0.87, 10.332, 20.294], [-0.875, 8.886, 22.42], [1.128, 7.472, 22.369], [3.136, 6.049, 22.309], [-2.883, 4.617, 22.348], [-0.877, 3.186, 22.309], [-2.873, 7.474, 22.372], [-0.874, 6.051, 22.351], [1.136, 4.622, 22.329]]}}], "notes_on_the_results": {"notes": ["the search could add or remove atoms at the chemical potentials given, as if from a reservoir, and the interface energy includes what that gained; had the two crystals been their only source, with pure elements left over or the alloy's proportions shifted, the same cells would give 0.93 J/m², or less if those elements reacted in turn"]}, "run_times": ["structure search with the learned potential PET-MAD, 3 runs (106 to 162 atoms): 600 to 812 s each on 16 vCPUs (AMD EPYC).", "r²SCAN relaxation in our DFT code, 3 runs (106 to 162 atoms): 87 to 252 s each on 16 vCPUs (AMD EPYC).", "r²SCAN single point in our DFT code (150 atoms): 1,079 s on 16 vCPUs (AMD EPYC).", "r²SCAN single point in our DFT code (162 atoms): 168 s on 60 vCPUs (AMD EPYC).", "r²SCAN single point in our DFT code (106 atoms): 159 s on 16 vCPUs (AMD EPYC)."]}